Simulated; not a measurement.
{"material": "Al6Re", "structure_type": "space group Cmcm", "space_group": "Cmcm (63)", "method": "Plane-wave PAW DFT, on a perfect, fully ordered crystal. r²SCAN, PBEsol and RPBE each relaxed it at 0 K within its space group, and searched its primitive cell for a lower electronic or magnetic state. Each keeps its own lattice. The main method is r²SCAN, whose lattice and moments any further method takes, with no such search. Spin–orbit coupling is left out unless it's named. Each film or square line is a flawless single crystal at 295 K, with the bulk's bands, and with walls that are assumed to scatter every electron diffusely. Grain boundaries, liners, surface states and confinement are left out, so the narrowest widths only show that model's limit. It's solved in the relaxation-time approximation, in which each state takes the transport time of the nearest patch of the Fermi surface in the bulk's full Boltzmann solution for scattering by phonons. A mean is over 192 evenly spread orientations, as for long grains in series.", "lab_check": "This model passed its lab check on elemental metals' films. With diffuse faces the main method differed from 16 measured rises in resistivity of thin single-crystal films, of 6 elemental metals and nearly all from one laboratory, by 39% on average (12 too low), where our limit for passing is 50%, and gave about half of the one magnet's. It differed from 12 less certain values by a factor of 1.5 on average. An earlier study of this model missed a stricter limit on more films. Lines are unchecked. No compound has a firm check.", "conventional_cell_by_method": {"r²SCAN": {"a_A": 7.59, "b_A": 6.573, "c_A": 8.9986}, "PBEsol": {"a_A": 7.5871, "b_A": 6.5779, "c_A": 8.998}, "RPBE": {"a_A": 7.6765, "b_A": 6.6604, "c_A": 9.1184}}, "primitive_cell_in_r²SCAN": {"vectors_A": [[3.795, -3.2865, 0.0], [3.795, 3.2865, 0.0], [0.0, 0.0, 8.9986]], "fractional_sites": [["Al", 0.3245, 0.3245, 0.0], ["Al", 0.6755, 0.6755, 0.5], ["Al", 0.6755, 0.6755, 0.0], ["Al", 0.3245, 0.3245, 0.5], ["Al", 0.8677, 0.1323, 0.6005], ["Al", 0.1323, 0.8677, 0.1005], ["Al", 0.8677, 0.1323, 0.8995], ["Al", 0.1323, 0.8677, 0.3995], ["Al", 0.9728, 0.3888, 0.25], ["Al", 0.0272, 0.6112, 0.75], ["Al", 0.6112, 0.0272, 0.25], ["Al", 0.3888, 0.9728, 0.75], ["Re", 0.4573, 0.5427, 0.25], ["Re", 0.5427, 0.4573, 0.75]]}, "largest_difference_from_a_fuller_solution_on_the_Cartesian_axes_at_5_to_20_nm_percent": {"r²SCAN": 4.9, "PBEsol": 4.0, "RPBE": 4.3, "r²SCAN with spin–orbit coupling": 4.3}, "widths_nm": [2, 3, 4, 5, 7, 10, 15, 20, 30, 50], "mean_resistivity_uohm_cm": {"r²SCAN": {"bulk": 55.4, "film": [136.0, 111.0, 98.0, 89.8, 80.1, 72.5, 66.5, 63.6, 60.7, 58.5], "line": [225.0, 170.0, 141.0, 124.0, 104.0, 89.0, 77.3, 71.5, 65.9, 61.5]}, "PBEsol": {"bulk": 53.3, "film": [136.0, 110.0, 97.1, 88.7, 78.8, 71.0, 64.8, 61.8, 58.7, 56.4], "line": [228.0, 171.0, 142.0, 124.0, 104.0, 88.1, 76.0, 70.0, 64.1, 59.6]}, "RPBE": {"bulk": 62.1, "film": [150.0, 123.0, 109.0, 99.7, 89.1, 80.8, 74.3, 71.0, 67.9, 65.5], "line": [247.0, 187.0, 156.0, 137.0, 115.0, 98.8, 86.0, 79.7, 73.5, 68.8]}, "r²SCAN with spin–orbit coupling": {"bulk": 56.7, "film": [136.0, 111.0, 98.4, 90.4, 80.8, 73.4, 67.6, 64.7, 61.9, 59.7], "line": [223.0, 169.0, 141.0, 124.0, 104.0, 89.5, 78.1, 72.4, 66.9, 62.7]}}, "least_and_most_of_the_orientations_tried_in_r²SCAN_uohm_cm": {"film": {"5 nm": [59.2, 169.0], "10 nm": [50.4, 126.0], "20 nm": [45.0, 104.0]}, "line": {"5 nm": [81.8, 229.0], "10 nm": [61.5, 155.0], "20 nm": [50.8, 118.0]}}, "by_top_face_in_r²SCAN_uohm_cm": {"(001), with the current along [110]": {"film": {"5 nm": 121.0, "10 nm": 91.9, "20 nm": 77.6}, "line": {"5 nm": 158.0, "10 nm": 110.0, "20 nm": 86.4}}, "(001), with the current at right angles to [110]": {"film": {"5 nm": 109.0, "10 nm": 82.6, "20 nm": 69.9}, "line": {"5 nm": 139.0, "10 nm": 97.3, "20 nm": 77.0}}, "(100), with the current along [010]": {"film": {"5 nm": 62.3, "10 nm": 50.8, "20 nm": 45.0}, "line": {"5 nm": 90.1, "10 nm": 64.3, "20 nm": 51.5}}, "(100), with the current at right angles to [010]": {"film": {"5 nm": 59.2, "10 nm": 50.4, "20 nm": 45.8}, "line": {"5 nm": 82.6, "10 nm": 62.4, "20 nm": 51.9}}, "(010), with the current along [100]": {"film": {"5 nm": 169.0, "10 nm": 126.0, "20 nm": 104.0}, "line": {"5 nm": 229.0, "10 nm": 155.0, "20 nm": 118.0}}, "(010), with the current at right angles to [100]": {"film": {"5 nm": 69.7, "10 nm": 55.6, "20 nm": 48.3}, "line": {"5 nm": 82.6, "10 nm": 62.4, "20 nm": 52.0}}, "(110), with the current along [1-10]": {"film": {"5 nm": 102.0, "10 nm": 83.8, "20 nm": 74.4}, "line": {"5 nm": 158.0, "10 nm": 110.0, "20 nm": 86.4}}, "(110), with the current at right angles to [1-10]": {"film": {"5 nm": 62.9, "10 nm": 52.4, "20 nm": 46.9}, "line": {"5 nm": 82.5, "10 nm": 62.2, "20 nm": 51.7}}, "(101), with the current along [010]": {"film": {"5 nm": 62.2, "10 nm": 51.0, "20 nm": 45.2}, "line": {"5 nm": 90.1, "10 nm": 64.1, "20 nm": 51.2}}, "(101), with the current at right angles to [010]": {"film": {"5 nm": 88.0, "10 nm": 73.6, "20 nm": 66.3}, "line": {"5 nm": 140.0, "10 nm": 98.7, "20 nm": 78.1}}, "(011), with the current along [100]": {"film": {"5 nm": 148.0, "10 nm": 117.0, "20 nm": 101.0}, "line": {"5 nm": 225.0, "10 nm": 152.0, "20 nm": 116.0}}, "(011), with the current at right angles to [100]": {"film": {"5 nm": 62.7, "10 nm": 51.8, "20 nm": 46.2}, "line": {"5 nm": 82.8, "10 nm": 61.5, "20 nm": 50.8}}, "(111), with the current along [1-10]": {"film": {"5 nm": 105.0, "10 nm": 85.3, "20 nm": 75.0}, "line": {"5 nm": 157.0, "10 nm": 109.0, "20 nm": 86.1}}, "(111), with the current at right angles to [1-10]": {"film": {"5 nm": 73.5, "10 nm": 59.4, "20 nm": 52.1}, "line": {"5 nm": 94.3, "10 nm": 69.7, "20 nm": 57.3}}}, "mean_resistivity_of_a_10_nm_line": {"range_across_methods_as_percent_of_their_mean": 12.0, "over_copper's_in_the_same_functional": {"r²SCAN": 11.0, "PBEsol": 11.0, "RPBE": 11.4, "r²SCAN with spin–orbit coupling": 11.0}}, "mean_resistivity_of_a_5_nm_line": {"range_across_methods_as_percent_of_their_mean": 10.0, "over_copper's_in_the_same_functional": {"r²SCAN": 8.54, "PBEsol": 8.65, "RPBE": 8.87, "r²SCAN with spin–orbit coupling": 8.53}}, "run_times": ["r²SCAN relaxation of the crystal, with a search for lower electronic states, in the DFT code (14 atoms): 93 s on 32 vCPUs (AMD EPYC).", "PBEsol relaxation of the crystal, with a search for lower electronic states, in the DFT code (14 atoms): 56 s on 32 vCPUs (AMD EPYC).", "RPBE relaxation of the crystal, with a search for lower electronic states, in the DFT code (14 atoms): 51 s on 32 vCPUs (AMD EPYC).", "r²SCAN phonons and phonon-limited resistivity, in the DFT code (14 atoms): 1,576 s on 32 vCPUs (AMD EPYC).", "PBEsol phonons and phonon-limited resistivity, in the DFT code (14 atoms): 1,412 s on 32 vCPUs (AMD EPYC).", "RPBE phonons and phonon-limited resistivity, in the DFT code (14 atoms): 998 s on 32 vCPUs (AMD EPYC).", "r²SCAN with spin–orbit coupling phonons and phonon-limited resistivity, in the DFT code (14 atoms): 9,252 s on 32 vCPUs (AMD EPYC)."]}